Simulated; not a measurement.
{"formula": "Mo2Rh3Ir3", "space_group": "Pm", "property": "plasma frequency and Fermi velocity", "method": {"name": "r²SCAN", "program": "The DFT code and BoltzTraP2 26.3.1", "known_error": "In our tests on 28 metals, its plasma frequencies missed the measured ones by 13% in the median and were mostly too high, most of all in the magnets Fe and FeSn, at 1.7 and 2.6 times the measured."}, "notes": ["BoltzTraP2 interpolated the bands from 3738 irreducible k-points. The sums over the Fermi surface are at 300 K, without spin–orbit coupling. The plasma frequency is Drude's, unscreened. All electrons are taken to have one mean free path λ, which isn't calculated. Correlations that make electrons heavier are left out."], "structure": {"cell": {"a": 5.471, "b": 4.365, "c": 5.481, "beta": 119.86}, "sites": [["Mo", "1a", 0, 0, 0], ["Mo", "1b", 0.3342, 0.5, 0.6709], ["Rh", "1a", 0.002, 0, 0.5006], ["Rh", "1a", 0.5006, 0, 0.501], ["Rh", "1b", 0.8355, 0.5, 0.1712], ["Ir", "1a", 0.5028, 0, 0.0032], ["Ir", "1b", 0.3367, 0.5, 0.1723], ["Ir", "1b", 0.8339, 0.5, 0.6694]], "relaxed_in": "r²SCAN", "starting_structure": "a calculated one from the Open Quantum Materials Database"}, "values": {"plasma_frequency_eV": 4.98, "rms_fermi_velocity_1e5_m_per_s": 4.48, "resistivity_times_mean_free_path_1e-16_ohm_m2": 9.61, "lowest_plasma_frequency_eV": 4.78, "highest_plasma_frequency_eV": 5.3, "resistivity_times_mean_free_path_along_best_axis_1e-16_ohm_m2": 8.89, "resistivity_times_mean_free_path_along_worst_axis_1e-16_ohm_m2": 10.5}, "ground_state": {"method": "r²SCAN", "program": "dft", "energy_above_hull_meV_per_atom": 1, "magnetic_order": "none"}, "notes_on_the_results": {"notes": ["The plasma frequency is 5.30 eV at 12° from a, 4.84 at 12° from the normal to the ab plane and 4.78 along b, with a root mean square of 4.98. On their own k-mesh, these sums have 0.67 states per eV and atom at the Fermi level.", "The resistivity times λ is 8.89 × 10⁻¹⁶ Ω m² at 16° from a, 9.61 along b and 10.5 at 16° from the normal to the ab plane, with a harmonic mean of 9.61."]}, "run_times": {"this_property": ["r²SCAN single point with band energies, 10 runs (8 atoms, 441 k-points): from 15 s (bands at 717 k-points) to 58 s (bands at 1,246 k-points) on 16 vCPUs, summing to 6.5 min.", "BoltzTraP2, band interpolation and Boltzmann transport, 3 runs (8 atoms, 9 bands): from 7 s (198 irreducible k-points) to 15 s (1,434 irreducible k-points) on 4 vCPUs (AMD EPYC), summing to 31 s.", "BoltzTraP2, band interpolation and Boltzmann transport (8 atoms, 9 bands, 3,738 irreducible k-points): 35 s on 32 vCPUs (Intel Xeon).", "Together these used 2.1 vCPU-hours."]}}